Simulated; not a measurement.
{"material": "amorphous Si₅₆H₂₇C₁₇ at 2.148 g/cm³", "family": "covalent amorphous films", "design": {"base": "Si", "second": "C", "second_percent": 17, "third": "H", "third_percent": 27, "fourth": null, "fourth_percent": 0, "packing": 95}, "nominal_atomic_percent": {"C": 17.0, "H": 27.0, "Si": 56.0}, "method": "One cell of this glass, which learned potentials quenched from the melt and DFT then relaxed. One cell's values scatter about the glass's. Springs hindered gas molecules from forming while it was hot, and where there is Si they also hinder any O from bonding to C or H. The density is an input. So fast a quench leaves far more dangling bonds than a real film has, and the composition may really crystallise or unmix. VASP then calculated the cells in r²SCAN+rVV10 at one k-point, without spin. A cell counts as relaxed if no force is over 0.15 eV/Å. A learned potential proposes how the ions follow a strain or a field, and directions in which it slides are pinned. That can leave one cell's modulus a fifth too high. The moduli are Voigt's averages, an upper bound. Neighbours are counted within 0.4 Å of the sum of their covalent radii but not across four-membered rings, and their means are over the atoms other than hydrogen. The mean bond length averages each kind of bond's median, and leaves out bonds to hydrogen. The formation energy is from the elements' crystals and molecules, whose runs had their own cutoff and k-meshes, with no correction. The electrons' responses are plain r²SCAN's. The spectrum is of independent electrons on a finer mesh, with the empty bands raised by HSE06's shift. The index is at 633 nm, from ε∞ in a finite field, with that spectrum's dispersion. A defect's absorption can pull a cell's index below √ε∞.", "check_against_measurements": {"summary": "Against measurements on deposited films, at their measured densities, this method's mean error, and its root-mean-square error in a change, were: Young's modulus 15% high and 31% (9 cases, and 4 with no value); index 31% high and 76% (10 cases, and 7 with no value); dielectric constant κ 4% low and 23% (13 cases, and 1 with no value). Over amorphous materials of all sorts, they were 1% high and 2% for 50 bond lengths, and 1% high and 13% for 53 coordination numbers. The index did no better than predicting no change. No formation energy or thermal conductivity was compared.", "properties": {"Young's modulus": {"bar": "missed, with an error in a change of 31%, against a bar of 22% and 143% for predicting no change", "least_change_taken_as_resolved": "37%"}, "dielectric constant κ": {"bar": "missed, with an error in a change of 23%, against a bar of 15% and 40% for predicting no change", "least_change_taken_as_resolved": "27%"}, "mean bond length": {"bar": "missed, with an error in a change of 2.7% among films, against a bar of 2% and 22% for predicting no change", "least_change_taken_as_resolved": "4%"}, "mean coordination number": {"bar": "missed, with an error in a change of 13% (15% among films), against a bar of 10% and 69% for predicting no change", "least_change_taken_as_resolved": "17%"}}, "failed": {"refractive index": "an error in a change of 76%, against a bar of 3.5% and 18% for predicting no change"}}, "atoms_in_the_cell": {"C": 21, "H": 34, "Si": 70}, "density_g_per_cm3": 2.148, "youngs_modulus_gpa": 105.319, "mean_coordination": 3.934, "mean_bond_length_angstrom": 2.132, "formation_energy_ev_per_atom": 0.162, "pressure_gpa": 0.42, "bulk_modulus_gpa": 67.513, "shear_modulus_gpa": 42.467, "failures": [], "structure_from_the_learned_potential": {"cubic_cell_side_angstrom": 12.031, "positions_angstrom": {"C": [[11.628, 2.588, 4.663], [0.048, 7.705, 3.841], [11.52, 7.495, 6.78], [11.313, 10.283, 11.233], [0.89, 9.988, 5.632], [9.679, 0.553, 6.401], [10.678, 0.827, 9.543], [1.932, 0.607, 4.436], [10.944, 10.22, 8.041], [0.445, 7.912, 0.792], [7.942, 10.163, 7.278], [10.388, 9.556, 2.07], [8.673, 10.372, 10.203], [9.226, 7.731, 8.806], [9.698, 7.734, 11.73], [6.837, 8.373, 11.11], [11.173, 11.824, 3.735], [9.988, 9.582, 5.219], [0.071, 7.877, 9.766], [1.449, 10.166, 2.649], [0.565, 0.722, 7.134]], "H": [[10.751, 3.597, 2.224], [6.115, 6.128, 8.111], [8.397, 3.466, 4.403], [8.393, 10.861, 3.415], [3.394, 2.416, 3.616], [1.646, 10.438, 8.194], [10.85, 2.75, 7.619], [9.227, 8.797, 5.222], [2.577, 6.644, 3.231], [2.519, 4.524, 4.116], [8.537, 7.01, 4.651], [4.788, 0.705, 4.479], [3.734, 11.062, 9.626], [7.96, 5.336, 9.123], [4.998, 0.509, 8.217], [3.215, 8.215, 0.999], [4.655, 11.538, 0.852], [4.352, 7.632, 11.207], [6.896, 1.912, 3.408], [7.388, 0.305, 8.911], [9.775, 4.506, 5.453], [8.472, 3.739, 7.378], [4.737, 2.777, 8.207], [3.862, 3.338, 6.278], [6.24, 9.041, 10.478], [9.223, 1.502, 3.859], [8.227, 2.091, 1.057], [1.088, 3.306, 2.351], [7.896, 5.492, 6.324], [1.572, 6.15, 5.418], [6.055, 10.446, 9.243], [5.49, 0.581, 10.311], [6.605, 8.172, 8.328], [9.725, 5.393, 7.475]], "Si": [[0.863, 11.201, 4.175], [3.701, 2.223, 11.986], [5.654, 4.41, 4.457], [5.78, 3.346, 9.098], [2.083, 1.279, 8.162], [7.859, 2.663, 8.204], [3.638, 3.859, 3.408], [2.487, 3.172, 6.831], [10.398, 10.936, 9.721], [9.654, 10.672, 6.723], [0.854, 4.441, 10.151], [9.408, 2.211, 10.041], [7.796, 1.112, 6.41], [7.211, 2.628, 4.677], [7.445, 10.859, 8.929], [11.031, 8.281, 8.348], [5.458, 9.437, 2.441], [1.543, 11.44, 1.254], [0.55, 10.847, 7.265], [1.088, 10.763, 11.068], [9.972, 10.446, 3.61], [10.376, 1.148, 4.726], [1.107, 1.759, 5.538], [2.613, 9.216, 5.364], [10.911, 1.261, 7.696], [1.728, 5.041, 8.06], [7.108, 9.796, 4.017], [5.374, 7.177, 2.918], [9.106, 8.299, 1.428], [6.968, 5.441, 2.773], [11.594, 8.636, 5.399], [6.721, 10.933, 6.043], [5.737, 1.909, 10.928], [9.328, 5.844, 8.825], [3.792, 11.681, 8.277], [4.51, 10.142, 6.645], [9.968, 5.884, 0.114], [10.411, 10.938, 0.727], [0.17, 5.893, 6.623], [3.203, 6.775, 8.583], [1.782, 7.253, 4.324], [3.262, 10.031, 3.223], [0.132, 8.845, 2.332], [11.601, 0.505, 2.004], [0.361, 0.808, 10.368], [1.931, 5.34, 0.014], [5.671, 6.93, 11.181], [0.048, 6.086, 1.133], [11.391, 8.403, 11.364], [5.446, 5.662, 1.08], [11.203, 4.401, 5.089], [2.158, 7.663, 0.116], [1.807, 8.257, 9.943], [3.62, 0.433, 1.414], [7.606, 6.854, 5.802], [8.604, 8.457, 10.431], [7.891, 8.303, 7.592], [1.931, 2.392, 10.371], [5.373, 6.646, 5.187], [11.826, 2.707, 2.76], [3.543, 0.307, 3.751], [3.638, 4.228, 1.102], [10.459, 4.419, 10.344], [7.906, 1.489, 11.762], [11.284, 6.039, 3.348], [7.054, 9.343, 0.708], [4.086, 7.882, 6.763], [5.263, 5.674, 9.237], [9.143, 6.109, 2.313], [8.259, 11.188, 11.873]]}}, "structure_relaxed_by_dft": {"cubic_cell_side_angstrom": 12.031, "positions_angstrom": {"C": [[11.574, 2.604, 4.679], [0.132, 7.732, 3.873], [11.527, 7.54, 6.802], [11.309, 10.294, 11.264], [0.913, 10.021, 5.643], [9.669, 0.543, 6.426], [10.676, 0.813, 9.572], [1.92, 0.652, 4.439], [10.971, 10.23, 8.076], [0.435, 7.909, 0.821], [7.981, 10.115, 7.284], [10.388, 9.56, 2.094], [8.671, 10.341, 10.213], [9.263, 7.705, 8.832], [9.688, 7.732, 11.775], [6.833, 8.346, 11.101], [11.16, 11.83, 3.747], [10.031, 9.585, 5.239], [0.061, 7.864, 9.812], [1.455, 10.21, 2.647], [0.566, 0.743, 7.149]], "H": [[10.66, 3.604, 2.261], [6.032, 6.178, 8.086], [8.365, 3.394, 4.376], [8.406, 10.959, 3.439], [3.111, 2.498, 3.667], [1.685, 10.462, 8.193], [10.849, 2.762, 7.662], [9.297, 8.774, 5.269], [2.707, 6.94, 3.111], [2.532, 4.735, 3.907], [8.62, 6.894, 4.763], [4.772, 0.685, 4.505], [3.784, 11.089, 9.584], [8.016, 5.3, 8.884], [5.054, 0.481, 8.091], [3.214, 8.188, 1.022], [4.573, 11.497, 0.868], [4.326, 7.637, 11.22], [6.858, 1.831, 3.374], [7.521, 0.294, 8.87], [9.623, 4.482, 5.268], [8.572, 3.718, 7.329], [4.801, 2.79, 8.054], [3.742, 3.599, 6.277], [6.248, 9.025, 10.461], [9.19, 1.469, 3.868], [8.125, 2.095, 1.037], [1.018, 3.32, 2.342], [7.908, 5.448, 6.496], [1.913, 6.111, 5.253], [6.067, 10.486, 9.206], [5.53, 0.58, 10.146], [6.642, 8.142, 8.355], [10.178, 5.379, 7.649]], "Si": [[0.861, 11.236, 4.18], [3.717, 2.184, 11.882], [5.615, 4.335, 4.383], [5.786, 3.378, 9.001], [2.108, 1.308, 8.13], [7.888, 2.689, 8.169], [3.575, 3.856, 3.333], [2.4, 3.263, 6.839], [10.393, 10.925, 9.746], [9.686, 10.654, 6.744], [0.822, 4.439, 10.229], [9.377, 2.191, 10.057], [7.765, 1.091, 6.419], [7.168, 2.564, 4.642], [7.481, 10.844, 8.917], [11.057, 8.312, 8.375], [5.453, 9.403, 2.449], [1.525, 11.516, 1.249], [0.57, 10.864, 7.281], [1.123, 10.725, 11.069], [9.959, 10.436, 3.632], [10.347, 1.144, 4.74], [1.084, 1.799, 5.528], [2.641, 9.284, 5.372], [10.906, 1.265, 7.718], [1.511, 5.078, 8.093], [7.224, 9.699, 3.979], [5.467, 7.141, 2.924], [9.093, 8.311, 1.474], [7.005, 5.381, 2.733], [11.647, 8.652, 5.418], [6.778, 10.866, 6.007], [5.731, 1.899, 10.801], [9.398, 5.841, 8.943], [3.813, 11.699, 8.224], [4.579, 10.052, 6.692], [9.936, 5.882, 0.185], [10.392, 10.939, 0.752], [11.744, 5.806, 6.844], [3.079, 6.775, 8.561], [1.893, 7.265, 4.311], [3.281, 10.089, 3.217], [0.153, 8.869, 2.351], [11.559, 0.526, 2.004], [0.375, 0.757, 10.371], [1.919, 5.316, 0.077], [5.639, 6.922, 11.177], [0.03, 6.078, 1.182], [11.378, 8.408, 11.404], [5.448, 5.631, 1.069], [11.09, 4.399, 5.08], [2.154, 7.632, 0.143], [1.801, 8.279, 9.996], [3.617, 0.495, 1.406], [7.63, 6.775, 5.865], [8.611, 8.433, 10.454], [7.924, 8.266, 7.613], [1.901, 2.386, 10.341], [5.406, 6.554, 5.17], [11.759, 2.719, 2.77], [3.535, 0.339, 3.738], [3.662, 4.162, 1.033], [10.435, 4.377, 10.472], [7.847, 1.468, 11.743], [11.331, 6.073, 3.406], [7.033, 9.327, 0.713], [4.065, 7.803, 6.735], [5.184, 5.691, 9.211], [9.168, 6.141, 2.388], [8.237, 11.168, 11.883]]}}, "run_times": ["melt and quenches on learned NEPs in LAMMPS, and an anneal on PET-MAD-S 1.6, 6 runs (120 to 125 atoms): 2,994 to 5,372 s each on 4 vCPUs (AMD EPYC, Intel Xeon).", "r²SCAN+rVV10 relaxation in VASP, 6 runs (120 to 125 atoms): 412 to 2,283 s each on 16 vCPUs (AMD EPYC, Intel Xeon).", "r²SCAN response to a field in VASP, 3 runs (121 to 125 atoms): 867 to 3,158 s each on 16 vCPUs (AMD EPYC, Intel Xeon).", "r²SCAN+rVV10 force constants in VASP, 2 runs (125 atoms): 679 to 712 s each on 16 vCPUs (Intel Xeon).", "r²SCAN+rVV10 elastic constants in VASP, 5 runs (120 to 125 atoms): 1,038 to 1,538 s each on 16 vCPUs (AMD EPYC, Intel Xeon).", "HSE06 levels in VASP, 4 runs (121 to 125 atoms): 99 to 148 s each on 16 vCPUs (AMD EPYC).", "r²SCAN optical spectrum in VASP, 4 runs (121 to 125 atoms): 489 to 905 s each on 16 vCPUs (AMD EPYC, Intel Xeon).", "r²SCAN response to a field in VASP, with no result: 49 s on 16 vCPUs (Intel Xeon).", "r²SCAN+rVV10 force constants in VASP, with no result: 399 s on 16 vCPUs (AMD EPYC).", "r²SCAN+rVV10 elastic constants in VASP, with no result: 466 s on 16 vCPUs (AMD EPYC)."]}